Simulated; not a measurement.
{"formula": "Sc2OI3", "space_group": "C2/m", "property": "effective masses", "method": {"name": "r²SCAN+rVV10 without spin–orbit coupling or phonons, as the bare bands' conductivity masses, averaged over each edge's carriers at 300 K", "program": "The DFT code and BoltzTraP2 26.3.1"}, "notes": ["A carrier's mass is the harmonic mean over directions.", "The distance to the next band is the least at one k-point, among the states within 0.1 eV of the edge.", "Values are capped at 50 mₑ. A heavier mass is only rough, and the interpolation's noise can make it far too light.", "Coordinates of k are in the reciprocal axes of the conventional cell."], "caution": "Some of these results are doubtful; see the notes after them.", "structure": {"cell": {"a": 18.465, "b": 3.828, "c": 10.501, "beta": 110.88}, "sites": [["Sc", "4i", 0.0731, 0, 0.4693], ["Sc", "4i", 0.4274, 0, 0.2652], ["O", "4i", 0.0439, 0, 0.641], ["I", "4i", 0.141, 0, 0.9571], ["I", "4i", 0.3006, 0, 0.3664], ["I", "4i", 0.4193, 0, 0.7482]], "relaxed_in": "r²SCAN+rVV10", "starting_structure": "a calculated one from the Open Quantum Materials Database"}, "values": {"electron_mass_mₑ": 1.7, "electron_masses_by_direction_mₑ": {"at 4° from c": 1.2, "along b": 1.4, "at 4° from the normal to the bc plane": 4.0}, "electron_density_of_states_mass_mₑ": 1.5, "effective_density_of_conduction_states_at_300_K_per_cm3": 4.8e+19, "conduction_bottom_at": "zone-boundary point k = (0, 0, 0.5)", "distance_to_the_next_conduction_band_eV": 0.73, "hole_mass_mₑ": 8.2, "hole_masses_by_direction_mₑ": {"along b": 3.1, "at 3° from c": 27, "at 3° from the normal to the bc plane": "over 50"}, "hole_density_of_states_mass_mₑ": 9.1, "effective_density_of_valence_states_at_300_K_per_cm3": 6.9e+20, "valence_top_at": "zone-boundary point k = (0.5, 0.5, 0)", "distance_to_the_next_valence_band_eV": 1.84}, "ground_state": {"method": "r²SCAN+rVV10", "program": "dft", "energy_above_hull_meV_per_atom": 7, "magnetic_order": "none"}, "notes_on_the_results": {"notes": ["Holes, whose edge lies at the zone-boundary point k = (0.5, 0.5, 0): 3.11 mₑ along b, 26.9 at 3° from c and 190 at 3° from the normal to the bc plane, with a harmonic mean of 8.23. Their density-of-states mass, with all bands and valleys, is 9.12 mₑ. At the edge's own wavevector, the next band lies 2.19 eV lower. Among the states within 0.1 eV of the edge, that vertical distance falls to about 1.84 eV.", "The gap of these bands, 0.49 eV, is well under HSE06's with spin–orbit coupling, 0.84, so their edges may be other states than the real ones, or have other shapes.", "The remaining notes are on the crystal's structure and ground state.", "In r²SCAN+rVV10, a gap as narrow as this crystal's is often half the real one, or less."], "on_the_method": {"known_error": "We have no test on bands as narrow as its holes', whose masses depend strongly on the functional, and whose real carriers often hop as small polarons."}}, "run_times": {"this_property": ["r²SCAN+rVV10 single point with band energies, 5 runs (12 atoms, 81 k-points): from 7 s (bands at 52 k-points) to 34 s (bands at 320 k-points) on 16 vCPUs, summing to 1.9 min.", "BoltzTraP2, band interpolation and Boltzmann transport (12 atoms, 2 bands, 356 irreducible k-points): 3 s on 4 vCPUs (Intel Xeon).", "Together these used 31 vCPU-minutes."]}}